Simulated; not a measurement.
{"formula": "RbReO4", "space_group": "I4_1/a", "property": "Seebeck coefficient against doping and temperature", "of": {"carriers": "electrons"}, "method": {"name": "Boltzmann equation at a constant relaxation time, on r²SCAN's bands with spin–orbit coupling", "program": "The DFT code and BoltzTraP2 26.3.1", "known_error": "In our only tests with gaps over 1 eV in r²SCAN, on three oxides and TiCoSb, whose gaps reach 2.2 eV, it fell short of all 14 measured coefficients, typically by a third."}, "notes": ["BoltzTraP2 interpolated the bands from 51 k-points that symmetry leaves distinct, and misses further points near the edges by about 2 meV.", "Each mass is that of one parabolic band with as many electrons and the same conductivity or Seebeck coefficient.", "The values without an axis are for grains of all orientations side by side.", "While one sign of carrier conducts, the coefficient depends on how the relaxation time changes with energy, and not on its length. The second set of values has scattering in proportion to the density of states, which in doped crystals missed measurements by more, nearly always falling short, and sometimes had the wrong sign.", "Doping only moves the Fermi level in the static crystal's bands, which is crude at 10²¹ per cm³. Phonon drag and polarons are left out, and whether the crystal can be so doped or so heated isn't calculated.", "The remaining notes are on the crystal's structure and ground state.", "The gap in r²SCAN is typically 20 to 30% too narrow, by our tests."], "caution": "Some of these results are doubtful; see the notes after them.", "values": {"net_doping_per_cm3": [1e+18, 1e+19, 1e+20, 1e+21], "seebeck_coefficient_microvolt_per_K": {"300 K": [-637, -439, -247, -95], "600 K": [-752, -553, -357, -176], "900 K": [-810, -612, -414, -222]}, "seebeck_coefficient_with_scattering_by_density_of_states_microvolt_per_K": {"300 K": [-571, -374, -182, -14], "600 K": [-673, -475, -278, -90], "900 K": [-736, -538, -340, -146]}, "seebeck_coefficient_by_axis_microvolt_per_K": {"a": {"300 K": [-638, -440, -248, -100], "600 K": [-753, -555, -359, -177], "900 K": [-808, -610, -412, -219]}, "c": {"300 K": [-634, -436, -241, -66], "600 K": [-741, -543, -346, -168], "900 K": [-822, -624, -427, -240]}}, "conductivity_over_relaxation_time_1e18_per_ohm_m_s": {"300 K": [0.008, 0.079, 0.76, 5.3], "600 K": [0.0043, 0.043, 0.42, 3.4], "900 K": [0.0026, 0.026, 0.26, 2.3]}, "conductivity_over_relaxation_time_by_axis_1e18_per_ohm_m_s": {"a": {"300 K": [0.01, 0.1, 0.96, 6.8], "600 K": [0.0055, 0.055, 0.53, 4.4], "900 K": [0.0033, 0.033, 0.33, 2.9]}, "c": {"300 K": [0.0039, 0.038, 0.37, 2.4], "600 K": [0.0019, 0.019, 0.18, 1.4], "900 K": [0.0011, 0.011, 0.11, 1.0]}}, "fermi_level_above_the_conduction_band_bottom_eV": {"300 K": [-0.13, -0.07, -0.01, 0.08], "600 K": [-0.34, -0.22, -0.1, 0.03], "900 K": [-0.58, -0.4, -0.22, -0.04]}, "conductivity_mass_in_electron_masses": {"300 K": [3.5, 3.5, 3.7, 5.3], "600 K": [6.6, 6.6, 6.8, 8.3], "900 K": [11, 11, 11, 12]}, "seebeck_mass_in_electron_masses": {"300 K": [3.0, 3.0, 3.1, 3.4], "600 K": [3.7, 3.7, 3.7, 3.9], "900 K": [3.9, 3.9, 3.9, 3.9]}, "highest_power_factor_over_relaxation_time_1e10_W_per_m_K2_s": {"300 K": 5.7, "600 K": 10, "900 K": 11}, "doping_at_that_power_factor_per_cm3": {"300 K": 3e+20, "600 K": 1e+21, "900 K": 1e+21}, "seebeck_coefficient_at_that_power_factor_microvolt_per_K": {"300 K": -158, "600 K": -176, "900 K": -222}, "gap_of_these_bands_eV": 4.7}, "structure": {"origin_choice": 2, "cell": {"a": 5.89, "c": 12.98}, "sites": [["Rb", "4a", 0, 0.25, 0.125], ["Re", "4b", 0, 0.25, 0.625], ["O", "16f", 0.1181, 0.0399, 0.7012]], "relaxed_in": "r²SCAN", "starting_structure": "a calculated one from the Materials Project"}, "ground_state": {"method": "r²SCAN", "program": "dft", "energy_above_hull_meV_per_atom": 0, "magnetic_order": "none"}, "notes_on_the_results": {"notes": ["The bands have a gap of 4.70 eV, against a gap of 4.73 eV without spin–orbit coupling.", "Within 0.3 eV of their bottom, the conduction bands have minima at Γ (one valley), at the zone-boundary point k = (0, 0, 1) (one valley, 0.13 eV higher), at the zone-boundary point k = (0, 0, 1) (one valley, shared by 2 bands, 0.23 eV higher) and at the zone-boundary point k = (0.5, 0.5, 0.5) (one valley, 0.28 eV higher). Here k is in the reciprocal axes of the conventional cell. Valleys with a barrier of under 15 meV between them count as one.", "The highest power factor is sought among the dopings of 10¹⁷ to 10²¹ per cm³ that give the coefficient the carriers' own sign, and leave the Fermi level within 0.5 eV of the gap. At 600 and 900 K it is still rising at one of those limits."]}, "run_times": {"this_property": ["r²SCAN+SOC single point with band energies (12 atoms, 4×4×4 k-mesh, bands at 34 k-points): 29 s on 4 vCPUs (Intel Xeon 6975P-C).", "r²SCAN+SOC single point with band energies (12 atoms, 4×4×4 k-mesh, bands at 41 k-points): 12 s on 16 vCPUs (AMD EPYC).", "BoltzTraP2, band interpolation and Boltzmann transport (12 atoms, 15 bands, 51 irreducible k-points): 6 s on 4 vCPUs (AMD EPYC).", "BoltzTraP2, band interpolation and search for valleys (12 atoms, 15 bands, 51 irreducible k-points): 3 s on 4 vCPUs (Intel Xeon).", "Together these used 5.7 vCPU-minutes."]}}